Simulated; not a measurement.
{"material": "amorphous Zn₄₁Sn₂₅W₂₀Ga₁₄ oxide", "family": "amorphous oxide semiconductors", "design": {"base": "Zn", "second": "Ga", "second_percent": 14, "third": "Sn", "third_percent": 25, "fourth": "W", "fourth_percent": 20}, "nominal_atomic_percent": {"Ga": 5.15, "O": 63.24, "Sn": 9.19, "W": 7.35, "Zn": 15.07}, "method": "One cell of this glass, which learned potentials quenched from the melt and DFT then relaxed. One cell's values scatter about the glass's. Springs kept the hot anions from pairing. So fast a quench leaves more disorder than a real glass has, and the composition may really crystallise or unmix. VASP then calculated the cells in r²SCAN+rVV10 at one k-point, without spin. A cell counts as relaxed if no force is over 0.15 eV/Å. A learned potential proposes how the ions follow a strain or a field, and directions in which it slides are pinned. That can leave one cell's modulus a fifth too high. The moduli are Voigt's averages, an upper bound. Neighbours are counted within 1.32 times the cation's usual distance to its three nearest anions, and their means are over the cations. The mean bond length averages each kind of bond's median. The formation energy is from the elements' crystals and molecules, whose runs had their own cutoff and k-meshes, with no correction. The electrons' responses are plain r²SCAN's. The spectrum is of independent electrons on a finer mesh, with the empty bands raised by HSE06's shift. Tauc's line is fitted where α is 30,000 to 200,000 per cm, and no gap is given where it ends well below the cells' lowest transitions. The index is at 633 nm, from ε∞ in a finite field, with that spectrum's dispersion.", "check_against_measurements": {"summary": "Against measurements on dense films and bulk glasses of oxides and oxynitrides, this method's mean error, and its root-mean-square error in a change, were: density 1% low and 5% (45 cases); Young's modulus 18% low and 21% (29 cases); index 1% high and 3% (34 cases); dielectric constant κ 3% low and 37% (76 cases); Tauc gap 13% low and 23% (31 cases, and 1 with no value). Over amorphous materials of all sorts, they were 1% high and 2% for 50 bond lengths, and 1% high and 13% for 53 coordination numbers. No formation energy or thermal conductivity was compared.", "properties": {"density": {"bar": "met", "least_change_taken_as_resolved": "12%"}, "Young's modulus": {"bar": "missed, with an error in a change of 21% (23% among films), against a bar of 11% and 64% for predicting no change", "least_change_taken_as_resolved": "26%"}, "refractive index": {"bar": "missed, with an error in a change of 4.1% among films, against a bar of 3.5% and 19% for predicting no change", "least_change_taken_as_resolved": "7%"}, "dielectric constant κ": {"bar": "missed, with an error in a change of 37% (45% among films), against a bar of 15% and 90% for predicting no change", "least_change_taken_as_resolved": "57%"}, "mean bond length": {"bar": "missed, with an error in a change of 2.7% among films, against a bar of 2% and 22% for predicting no change", "least_change_taken_as_resolved": "4%"}, "mean coordination number": {"bar": "missed, with an error in a change of 13% (15% among films), against a bar of 10% and 69% for predicting no change", "least_change_taken_as_resolved": "17%"}}}, "atoms_in_the_cell": {"Ga": 6, "O": 63, "Sn": 9, "W": 7, "Zn": 15}, "density_g_per_cm3": 6.303, "youngs_modulus_gpa": 103.076, "mean_coordination": 5.054, "mean_bond_length_angstrom": 1.979, "formation_energy_ev_per_atom": -1.874, "bulk_modulus_gpa": 104.355, "shear_modulus_gpa": 38.594, "failures": [], "structure_from_the_learned_potential": {"cubic_cell_side_angstrom": 10.82, "positions_angstrom": {"Ga": [[2.695, 4.509, 7.396], [1.477, 1.857, 5.211], [4.225, 1.921, 0.352], [5.843, 6.014, 1.185], [0.089, 3.67, 9.302], [7.33, 2.163, 4.239]], "O": [[4.299, 3.506, 7.295], [2.239, 5.326, 3.563], [5.854, 1.244, 4.851], [1.183, 5.84, 0.789], [1.179, 2.868, 3.666], [5.171, 8.367, 8.914], [8.071, 8.253, 8.741], [0.532, 6.164, 5.417], [0.084, 10.676, 8.653], [9.791, 9.155, 3.331], [10.072, 2.864, 7.896], [8.72, 9.695, 0.411], [5.331, 2.346, 9.718], [4.429, 3.354, 4.205], [2.998, 0.874, 5.451], [1.719, 4.409, 9.036], [7.923, 1.874, 0.112], [2.645, 9.837, 8.462], [2.58, 7.225, 9.941], [9.691, 4.147, 4.961], [7.045, 3.703, 3.289], [3.116, 3.41, 0.658], [1.71, 9.022, 6.013], [8.28, 1.935, 5.832], [9.926, 7.102, 0.865], [5.562, 1.579, 1.633], [5.704, 0.72, 7.634], [1.902, 1.837, 8.26], [9.827, 5.121, 9.87], [1.271, 9.241, 0.902], [3.582, 0.466, 10.17], [7.328, 3.261, 8.223], [4.098, 5.368, 9.054], [3.487, 7.914, 4.312], [9.115, 5.705, 7.248], [6.023, 4.526, 0.134], [6.562, 5.915, 8.36], [7.042, 7.301, 0.74], [10.818, 0.7, 5.439], [9.911, 8.376, 6.306], [10.774, 0.748, 2.379], [7.857, 9.985, 5.05], [6.926, 4.468, 5.728], [8.275, 6.911, 3.423], [4.427, 9.478, 6.429], [4.508, 5.721, 5.608], [10.815, 7.973, 8.883], [8.396, 0.289, 8.154], [8.422, 4.781, 1.397], [6.88, 9.494, 2.302], [2.82, 1.131, 2.063], [1.766, 9.975, 3.565], [2.402, 6.421, 7.245], [7.065, 7.475, 6.103], [4.383, 10.255, 3.699], [1.194, 0.914, 0.108], [0.117, 3.43, 0.461], [10.584, 4.941, 2.776], [8.074, 1.189, 2.861], [5.583, 5.873, 3.111], [4.022, 6.319, 1.158], [6.312, 10.525, 10.151], [1.596, 3.694, 5.965]], "Sn": [[7.086, 1.437, 9.149], [4.632, 10.233, 8.734], [7.297, 0.279, 1.191], [5.61, 4.146, 8.877], [0.729, 7.485, 7.014], [8.672, 3.743, 6.666], [8.515, 8.236, 1.922], [0.825, 7.636, 10.643], [2.884, 5.277, 10.644]], "W": [[3.328, 9.511, 5.052], [5.491, 4.747, 4.583], [0.795, 4.71, 4.383], [1.713, 0.432, 9.245], [10.078, 5.108, 0.862], [7.791, 6.899, 7.58], [1.414, 10.742, 1.959]], "Zn": [[3.755, 7.237, 8.369], [7.253, 0.205, 6.478], [6.256, 10.059, 4.038], [9.366, 9.634, 9.305], [1.548, 2.866, 1.736], [4.54, 1.871, 6.277], [3.57, 6.585, 2.989], [6.656, 8.509, 10.168], [0.162, 9.516, 4.943], [9.998, 0.985, 7.184], [8.537, 5.026, 3.579], [8.595, 8.138, 4.872], [6.979, 3.256, 1.285], [4.447, 1.445, 3.364], [9.337, 0.192, 3.869]]}}, "structure_relaxed_by_dft": {"cubic_cell_side_angstrom": 10.786, "positions_angstrom": {"Ga": [[2.733, 4.495, 7.358], [1.44, 1.848, 5.216], [4.216, 1.949, 0.368], [5.846, 5.992, 1.231], [0.111, 3.661, 9.273], [7.271, 2.18, 4.24]], "O": [[4.335, 3.49, 7.255], [2.255, 5.255, 3.525], [5.815, 1.212, 4.853], [1.21, 5.837, 0.759], [1.145, 2.84, 3.654], [5.149, 8.317, 8.859], [8.04, 8.251, 8.773], [0.508, 6.199, 5.307], [0.073, 10.67, 8.662], [9.73, 9.162, 3.337], [10.08, 2.806, 7.876], [8.729, 9.71, 0.469], [5.31, 2.382, 9.68], [4.399, 3.338, 4.224], [2.96, 0.83, 5.419], [1.765, 4.365, 9.009], [7.897, 1.868, 0.126], [2.631, 9.795, 8.437], [2.603, 7.231, 9.863], [9.674, 4.089, 4.922], [6.985, 3.715, 3.278], [3.142, 3.463, 0.667], [1.542, 8.979, 5.964], [8.263, 1.901, 5.812], [9.922, 7.116, 0.883], [5.549, 1.56, 1.652], [5.645, 0.683, 7.625], [1.979, 1.795, 8.142], [9.825, 5.136, 9.822], [1.257, 9.316, 0.756], [3.562, 0.464, 10.169], [7.335, 3.21, 8.193], [4.136, 5.393, 8.962], [3.371, 7.845, 4.312], [9.2, 5.583, 7.231], [6.003, 4.527, 0.138], [6.773, 5.877, 8.358], [7.036, 7.282, 0.76], [10.767, 0.648, 5.397], [9.584, 8.052, 6.524], [10.726, 0.753, 2.348], [7.841, 9.957, 5.076], [6.904, 4.409, 5.722], [8.265, 6.898, 3.418], [4.324, 9.372, 6.423], [4.469, 5.713, 5.665], [10.782, 7.962, 8.862], [8.346, 0.275, 8.152], [8.381, 4.809, 1.388], [6.853, 9.461, 2.326], [2.838, 1.202, 2.056], [1.804, 9.935, 3.44], [2.334, 6.386, 7.189], [7.013, 7.394, 6.109], [4.362, 10.175, 3.705], [1.223, 1.05, 0.088], [0.107, 3.446, 0.473], [10.563, 4.936, 2.744], [8.046, 1.19, 2.88], [5.533, 5.879, 3.15], [4.03, 6.355, 1.132], [6.275, 10.475, 10.154], [1.587, 3.698, 5.943]], "Sn": [[7.04, 1.425, 9.141], [4.61, 10.178, 8.763], [7.272, 0.281, 1.214], [5.675, 4.195, 8.834], [0.642, 7.415, 6.99], [8.675, 3.707, 6.66], [8.479, 8.219, 1.915], [0.856, 7.623, 10.593], [2.926, 5.297, 10.571]], "W": [[3.265, 9.464, 5.021], [5.45, 4.739, 4.621], [0.789, 4.686, 4.357], [1.724, 0.446, 9.2], [10.047, 5.132, 0.855], [7.959, 6.935, 7.514], [1.42, 0.001, 1.86]], "Zn": [[3.725, 7.24, 8.238], [7.196, 0.19, 6.49], [6.241, 10.048, 4.052], [9.327, 9.618, 9.322], [1.573, 2.943, 1.737], [4.494, 1.834, 6.284], [3.529, 6.56, 2.952], [6.599, 8.412, 10.118], [0.248, 9.387, 4.667], [9.941, 0.932, 7.151], [8.5, 5.01, 3.582], [8.518, 8.131, 4.864], [6.965, 3.256, 1.285], [4.4, 1.434, 3.374], [9.322, 0.285, 3.963]]}}, "run_times": ["melt and quench on the learned potential PET-MAD-S 1.6 (with VASP's single points, to correct its pressure), 6 runs (98 to 100 atoms): 3,427 to 6,060 s each on 16 vCPUs (AMD EPYC).", "r²SCAN+rVV10 relaxation in VASP, 6 runs (98 to 100 atoms): 2,430 to 18,423 s each on 16 vCPUs (AMD EPYC, Intel Xeon).", "r²SCAN response to a field in VASP, 4 runs (98 to 100 atoms): 2,896 to 5,899 s each on 16 vCPUs (AMD EPYC, Intel Xeon).", "r²SCAN+rVV10 force constants in VASP, 4 runs (98 to 100 atoms): 1,474 to 3,597 s each on 16 vCPUs (AMD EPYC, Intel Xeon).", "r²SCAN+rVV10 elastic constants in VASP, 6 runs (98 to 100 atoms): 3,433 to 4,543 s each on 16 vCPUs (AMD EPYC, Intel Xeon).", "HSE06 levels in VASP, 4 runs (98 to 100 atoms): 339 to 663 s each on 16 vCPUs (AMD EPYC).", "r²SCAN optical spectrum in VASP, 4 runs (98 to 100 atoms): 1,117 to 3,270 s each on 16 vCPUs (AMD EPYC, Intel Xeon)."]}